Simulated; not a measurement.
{"formula": "Ba2AgUS5", "space_group": "Cmc2_1", "property": "altermagnetism and spin splitting", "method": {"name": "r²SCAN+rVV10", "program": "dft", "known_error": "Its classing of a given order agreed with a second analysis for all 137 antiferromagnets in our tests, so it is as sure as the calculated order and structure."}, "notes": ["The values leave out spin–orbit coupling.", "The remaining notes are on the crystal's structure and ground state.", "A partly filled 5f shell has several states in r²SCAN, and a calculation can end in one that is up to 0.1 eV per atom above the lowest, with another gap and another ranking of the magnetic orders.", "The moments on uranium are the spins alone, without the orbital moment, which opposes the spin and is usually as large or larger. The real moments on uranium, and their order, may be quite different, or they may vanish.", "r²SCAN puts the filled 5f levels of uranium too high and the empty ones too low, so the real gap may be much wider than r²SCAN's.", "With spin–orbit coupling a gap in r²SCAN+rVV10 is usually too narrow, so it needn't be nearer the real one than the gap without.", "r²SCAN+rVV10 can choose the wrong magnetic order, or give one to a crystal that really has none."], "caution": "The crystal's structure or ground state is in some doubt; see the notes after the results.", "values": {"is_altermagnet": false, "largest_spin_moment_within_a_sphere_μB": 1.21}, "structure": {"cell": {"a": 4.165, "b": 17.827, "c": 12.699}, "sites": [["Ag", "4a", 0, 0.0567, 0], ["Ba", "4a", 0, 0.379, 0.1271], ["Ba", "4a", 0, 0.3932, 0.7533], ["U", "4a", 0, 0.2962, 0.426], ["S", "4a", 0, 0.0031, 0.6739], ["S", "4a", 0, 0.1524, 0.4369], ["S", "4a", 0, 0.1998, 0.064], ["S", "4a", 0, 0.2131, 0.7903], ["S", "4a", 0, 0.4357, 0.3898]], "relaxed_in": "r²SCAN+rVV10", "starting_structure": "a calculated one from the Alexandria database"}, "ground_state": {"method": "r²SCAN+rVV10", "program": "dft", "energy_above_hull_meV_per_atom": 23, "magnetic_order": "antiferromagnetic"}, "notes_on_the_results": {"notes": ["In the calculated order, spins are opposed in all of the U–U pairs at 4.17 Å. The real crystal's pattern can be another.", "It isn't an altermagnet, since a translation takes one spin's atoms to the other's, which makes the two spins' bands the same at every k-point. None of the orders that were searched is one.", "The remaining notes are on the crystal's structure and ground state.", "The ground state's band edges weren't searched for again with spin–orbit coupling, so its gap with that may be too wide."]}}